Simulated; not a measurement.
{"formula": "RbKZn2Br6", "space_group": "C2/c", "property": "electric field gradients and quadrupole couplings", "method": {"name": "r²SCAN+rVV10", "program": "dft", "known_error": "In our tests on 74 crystals, 83 quadrupole couplings of various elements lay typically 10% from the measured ones, and within 25% four times in five, though small ones can be far off."}, "notes": ["The gradients are for atoms at rest. Vzz is the tensor's principal value of largest size. A coupling is the size of eQVzz/h, for the isotope's tabulated quadrupole moment Q (Stone, IAEA, INDC(NDS)-0833, 2021). A site's number counts its element's sites in the structure's order.", "The remaining notes are on the crystal's structure and ground state.", "The gap of a halide in r²SCAN+rVV10 is typically 25 to 35% too narrow, by our tests."], "caution": "The crystal's structure or ground state is in some doubt; see the notes after the results.", "values": {"sites": {"Rb": {"Vzz_1e21_V_per_m2": -1.89, "asymmetry": 0.26, "isotope": "87Rb", "quadrupole_coupling_size_MHz": 6.1, "highest_NQR_line_MHz": 3.08}, "K": {"Vzz_1e21_V_per_m2": 1.9, "asymmetry": 0.74, "isotope": "39K", "quadrupole_coupling_size_MHz": 2.77, "highest_NQR_line_MHz": 1.51}, "Zn": {"Vzz_1e21_V_per_m2": -5.37, "asymmetry": 0.45, "isotope": "67Zn", "quadrupole_coupling_size_MHz": 15.9, "highest_NQR_line_MHz": 4.58}, "Br1": {"Vzz_1e21_V_per_m2": 25.5, "asymmetry": 0.1, "Vzz_axis": "towards a neighbouring Zn", "isotope": "79Br", "quadrupole_coupling_size_MHz": 190, "highest_NQR_line_MHz": 95.2}, "Br2": {"Vzz_1e21_V_per_m2": 26.8, "asymmetry": 0.19, "Vzz_axis": "towards a neighbouring Zn", "isotope": "79Br", "quadrupole_coupling_size_MHz": 200, "highest_NQR_line_MHz": 101}, "Br3": {"Vzz_1e21_V_per_m2": -20.9, "asymmetry": 0.47, "Vzz_axis": "at 89° to its shortest bond (to Zn)", "isotope": "79Br", "quadrupole_coupling_size_MHz": 156, "highest_NQR_line_MHz": 80.7}}}, "structure": {"cell": {"a": 11.375, "b": 12.679, "c": 9.896, "beta": 96.02}, "sites": [["Rb", "4e", 0, 0.0958, 0.25], ["K", "4e", 0, 0.5692, 0.25], ["Zn", "8f", 0.1895, 0.3594, 0.4672], ["Br", "8f", 0.0185, 0.3511, 0.0648], ["Br", "8f", 0.1996, -0.0154, 0.5243], ["Br", "8f", 0.2319, 0.2667, 0.6915]], "relaxed_in": "r²SCAN+rVV10", "starting_structure": "a calculated one from the Alexandria database"}, "ground_state": {"method": "r²SCAN+rVV10", "program": "dft", "energy_above_hull_meV_per_atom": 50, "magnetic_order": "none"}, "notes_on_the_results": {"notes": ["By Löwdin's projections, Br1's p orbital along the axis of Vzz holds 1.76 electrons, and the two across it 1.95 each on average; Br2's p orbital along the axis of Vzz holds 1.76 electrons, and the two across it 1.96 each on average; Br3's p orbital along the axis of Vzz holds 1.96 electrons, and the two across it 1.83 each on average. These counts move charge from anions to cations, so they compare only between sites with like neighbours, and to about 0.03 electron. In our tests an imbalance of under 0.2 electron followed the gradient poorly.", "The remaining notes are on the crystal's structure and ground state.", "The crystal's relaxation moved far from the starting structure."]}, "run_times": {"this_property": ["r²SCAN+rVV10 single point with electric field gradients (20 atoms, 63 k-points): 18 s on 16 vCPUs (Intel Xeon).", "r²SCAN+rVV10 single point (20 atoms, 63 k-points): 33 s on 16 vCPUs (Intel Xeon).", "Together these used 14 vCPU-minutes."]}}